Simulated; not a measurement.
{"formula": "Ce2CdN2Te2", "space_group": "P4_2/nmc", "property": "spin–orbit splittings at the band edges", "method": {"name": "r²SCAN with spin–orbit coupling", "program": "dft", "known_error": "In our tests on 11 semiconductors with no atom heavier than tellurium, r²SCAN's split-off energies were typically 5% under the measured ones (in Carrier and Wei, arXiv:cond-mat/0403409), while its gaps are usually too narrow, and its spin splittings have had only one test against measurement (Sakano et al., arXiv:1205.3005)."}, "notes": ["The bands, and so the gap, were made self-consistent with spin–orbit coupling, with no atom moved.", "The crystal has an inversion, which with time reversal keeps every level twofold, so no band's spins are split.", "The remaining notes are on the crystal's structure and ground state.", "With spin–orbit coupling a gap in r²SCAN is usually too narrow, so it needn't be nearer the real one than the gap without."], "caution": "The crystal's structure or ground state is in some doubt; see the notes after the results.", "values": {"r²SCAN_gap_without_the_coupling_eV": 0.67, "r²SCAN_gap_with_the_coupling_eV": 0.42, "valence_top_at": "Γ", "conduction_bottom_at": "Γ", "valence_spin_splitting_meV": 0, "valence_spin_splitting_coefficient_α_eV_Å": 0, "conduction_spin_splitting_meV": 0, "conduction_spin_splitting_coefficient_α_eV_Å": 0}, "structure": {"origin_choice": 2, "cell": {"a": 4.075, "c": 19.895}, "sites": [["Ce", "4d", 0.25, 0.25, 0.0542], ["Cd", "2a", 0.75, 0.25, 0.75], ["N", "4c", 0.75, 0.25, 0.5006], ["Te", "4d", 0.25, 0.25, 0.3481]], "relaxed_in": "r²SCAN", "starting_structure": "a calculated one, made by putting other elements into a structure from the Materials Project or the Crystallography Open Database and relaxing it with the learned potential PET-OMat"}, "ground_state": {"method": "r²SCAN", "program": "dft", "energy_above_hull_meV_per_atom": 45, "magnetic_order": "none"}, "notes_on_the_results": {"notes": ["Without the coupling, neither edge is a threefold level that lies clear of the other bands, so no split-off energy is given.", "The remaining notes are on the crystal's structure and ground state.", "Without spin–orbit coupling, a narrow gap in r²SCAN of a compound of Sb, Te, Hg or Tl can be too wide as well as too narrow."]}, "run_times": {"this_property": ["r²SCAN+SOC single point with band energies (14 atoms, 50 k-points, with a search for the band edges over many further k-points): 42 s on 16 vCPUs (Intel Xeon)."]}}